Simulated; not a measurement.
{"formula": "Hf2RuPdBi2", "space_group": "I-42d", "property": "self-trapping of a carrier as a small polaron", "of": {"carrier": "hole"}, "method": {"name": "r²SCAN supercell at one k-point, searched from several distortions in PBEsol, with the carrier's self-interaction avoided by taking its energy from an orbital of the distorted, neutral cell and its forces from a run with a twentieth of it", "program": "VASP 6.6.1, with our DFT code for the permittivities", "known_error": "In 34 cases in oxides and halides, of which only three were free holes, it agreed with measurement on whether a carrier traps itself."}, "notes": ["The values leave out spin–orbit coupling.", "The remaining notes are on the crystal's structure and ground state.", "Without spin–orbit coupling, the gap in r²SCAN of a compound of Pb, Bi or Po can be far wider than the real one, as it is in PbTe and Bi₂Te₃."], "structure": {"cell": {"a": 6.424, "c": 12.797}, "sites": [["Hf", "8d", 0.2403, 0.25, 0.125], ["Ru", "4a", 0, 0, 0], ["Pd", "4b", 0, 0, 0.5], ["Bi", "8d", 0.7517, 0.25, 0.125]], "relaxed_in": "r²SCAN", "starting_structure": "a calculated one from the Open Quantum Materials Database"}, "values": {"trapping_energy_eV": 0.0}, "ground_state": {"method": "r²SCAN", "program": "our DFT code", "energy_above_hull_meV_per_atom": 31, "magnetic_order": "none"}, "notes_on_the_results": {"notes": ["The supercell has 60 atoms, and its images lie 12.0 Å apart. In that cell, at one mean-value k-point, away from Γ, VASP relaxed three starting distortions with PBEsol, in which none bound the hole, and then the likeliest of them with r²SCAN. In r²SCAN, at that k-point, the undistorted cell's highest filled orbital is 38% on Ru, 37% on Hf, 17% on Bi and 9% on Pd, counting only what lies within spheres about the atoms.", "No self-trapped hole was found. From the likeliest starting structure it spread too far to count as localised in both functionals, even when the forces that it exerts on the atoms were artificially increased. So the trapping energy is given as 0. A large polaron, wider than the cell, isn't ruled out.", "A starting distortion around a single atom was calculated for Ru, Hf and Bi, and for no other element. Much of the valence-band top lies on Ru."]}, "run_times": {"this_property": ["Our DFT code, r²SCAN single point (12 atoms, 32 k-points): 10 s on 4 vCPUs (AMD EPYC).", "Our DFT code, r²SCAN DFPT permittivity and Born charges with their ground state (12 atoms, 32 k-points): 19 min on 4 vCPUs (AMD EPYC).", "Our DFT code, r²SCAN DFPT Γ-point phonons with their ground state (12 atoms, 32 k-points): 15 min on 16 vCPUs (AMD EPYC)."]}}